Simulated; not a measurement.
{"material": "amorphous Al₀.₈Y₀.₂O₁.₅ on GaN", "family": "amorphous insulators on GaN and silicon carbide", "design": {"channel": "GaN", "host": "Al", "guest": "Y", "share": 0.2, "nitrogen": 0}, "what": "one cell of amorphous Al₀.₈Y₀.₂O₁.₅", "formula": "Al37Y9O69", "method": "Quenched from the melt with the learned potential PET-MAD, which also gave the vibrations, and relaxed with its cell in r²SCAN (our DFT code). The gap with vibrations is from one snapshot, so its difference from the gap at rest is noisy. A gap is at Γ. It passes over one filled level for every 20 anions, and up to as many empty ones that are spread over fewer than ten atoms. Our DFT code is version 0.2.0, and VASP is version 6.6.1, in our patched build r10. PET-MAD gives forces in two ways, as the gradient of its energy and by a quicker direct prediction, which needn't agree with it. This cell was quenched with the gradient, and the glasses in the method's own check against measurements with the direct forces. The optical permittivity is from r²SCAN in VASP.", "check_against_measurements": {"summary": "Barriers for holes were compared with 18 photoemission values from three groups, mostly of simple oxides on GaN. A change of insulator within one group's values was 0.63 eV off, against 1.03 eV for predicting no change, but among the metal oxides alone it was hardly better than predicting no change. Barriers for electrons failed the same check (1.6 eV off, no better than no change), and oxynitrides, the interface's own dipole and the other properties are unchecked.", "properties": {"barrier for holes": {"bar": "missed, with an error in a change of 0.63 eV, where 0.5 was allowed and predicting no change gives 1.03", "least_change_taken_as_resolved": "0.65 eV"}}, "failed": {"barrier for electrons": "an error in a change of 1.63 eV, against a bar of 0.50 and 1.60 for predicting no change"}}, "known_limit": "Against 12 measured cases on GaN and SiC, ten of this method's conduction edges were within about 0.8 eV, as often high as low. MgO's was about 3 eV too low, and that of an oxide of Al and Ti 1.5 eV too high. So a change in the barrier for electrons between insulators was no better than predicting none.", "caveats": ["By our own rule, a cell is partly crystallised if its cations' strongest Bragg peak is over half a perfect crystal's. Glassy ones have 0.15 to 0.4 of it, and some lie between.", "The hybrid's gaps of these glasses can miss those of real films by about 2 eV either way. Silica's is 9.9 eV against a measured 8.9 (Afanas'ev and Stesmans, 2000), and MgO's barriers on GaN are 2.3 eV for holes and 0.1 for electrons, against a measured 1.2 and 2.8 (Supardan and colleagues, 2019)."], "quench_ps": 13.8, "partly_crystallised": false, "density_g_cm3": 3.406, "optical_permittivity_zz": 2.868, "gap_ev": {"r2scan": 4.494, "hse06": 5.55, "dielectric_dependent_pbe0": 7.253, "dielectric_dependent_pbe0_with_vibrations": 7.099}, "cations": {"Al": {"anions_around": 4.27, "median_bond_angstrom": 1.784}, "Y": {"anions_around": 7.0, "median_bond_angstrom": 2.333}}, "largest_force_left_ev_angstrom": 0.028, "structure_from_learned_potential": {"lattice_angstrom": [[11.245, 0.0, 0.0], [0.0, 11.245, 0.0], [0.0, 0.0, 11.245]], "sites_fractional": [["Al", 0.6695, 0.7226, 0.0731], ["O", 0.354, 0.5799, 0.209], ["O", 0.8854, 0.8086, 0.2208], ["O", 0.6338, 0.2427, 0.3075], ["O", 0.2216, 0.394, 0.1328], ["O", 0.5199, 0.6791, 0.3672], ["Al", 0.8774, 0.1437, 0.2721], ["Al", 0.6035, 0.3266, 0.1788], ["O", 0.1132, 0.1415, 0.0557], ["Al", 0.2102, 0.4328, 0.9815], ["O", 0.0895, 0.6331, 0.6203], ["O", 0.7, 0.4957, 0.4245], ["Al", 0.4407, 0.1424, 0.6062], ["Y", 0.7717, 0.1309, 0.5981], ["Y", 0.933, 0.6014, 0.8781], ["O", 0.3767, 0.2843, 0.6337], ["O", 0.5231, 0.6604, 0.0639], ["Y", 0.0888, 0.0337, 0.6439], ["O", 0.9237, 0.5585, 0.2331], ["O", 0.1433, 0.188, 0.7555], ["Al", 0.9846, 0.6988, 0.267], ["Al", 0.1249, 0.0415, 0.1842], ["O", 0.4593, 0.3203, 0.1045], ["O", 0.4358, 0.5296, 0.5379], ["Al", 0.9576, 0.146, 0.0252], ["Al", 0.5135, 0.6023, 0.2212], ["O", 0.333, 0.3288, 0.3429], ["O", 0.2886, 0.7297, 0.0104], ["O", 0.6999, 0.8728, 0.0619], ["O", 0.485, 0.1688, 0.4619], ["O", 0.7533, 0.9906, 0.7627], ["O", 0.7162, 0.3643, 0.8704], ["O", 0.6256, 0.7669, 0.6869], ["O", 0.7021, 0.0235, 0.4484], ["Al", 0.5925, 0.1031, 0.3697], ["Al", 0.2667, 0.6963, 0.2667], ["O", 0.0753, 0.2959, 0.3326], ["O", 0.6829, 0.6472, 0.2193], ["O", 0.3962, 0.9286, 0.4429], ["Al", 0.7948, 0.4439, 0.5337], ["Al", 0.1269, 0.7329, 0.5115], ["O", 0.3474, 0.4827, 0.9309], ["Al", 0.2164, 0.2275, 0.3595], ["O", 0.5205, 0.4502, 0.2645], ["O", 0.4325, 0.6579, 0.8161], ["O", 0.9994, 0.0404, 0.2751], ["Al", 0.3032, 0.871, 0.0783], ["Al", 0.602, 0.0076, 0.7805], ["O", 0.9088, 0.2285, 0.9056], ["O", 0.9013, 0.4473, 0.0246], ["Al", 0.0731, 0.9236, 0.9408], ["Al", 0.4089, 0.6714, 0.482], ["Al", 0.007, 0.2895, 0.7932], ["Al", 0.7498, 0.697, 0.6394], ["O", 0.9023, 0.2359, 0.1438], ["Al", 0.7904, 0.3276, 0.0037], ["O", 0.7093, 0.3273, 0.5993], ["O", 0.1082, 0.5508, 0.9835], ["Al", 0.4028, 0.6278, 0.963], ["Al", 0.8762, 0.9014, 0.7334], ["Al", 0.677, 0.6425, 0.3819], ["O", 0.7568, 0.5388, 0.6622], ["Al", 0.8394, 0.9201, 0.1254], ["O", 0.0377, 0.768, 0.9491], ["O", 0.2184, 0.9984, 0.8915], ["O", 0.1262, 0.6857, 0.1954], ["O", 0.9367, 0.9898, 0.0235], ["O", 0.5082, 0.0309, 0.258], ["O", 0.7089, 0.4245, 0.1207], ["O", 0.8643, 0.746, 0.7354], ["O", 0.1695, 0.8733, 0.5657], ["O", 0.7861, 0.6467, 0.0079], ["O", 0.4144, 0.964, 0.0367], ["O", 0.467, 0.9182, 0.793], ["O", 0.5522, 0.0866, 0.9053], ["O", 0.1322, 0.3193, 0.9146], ["Al", 0.6777, 0.4143, 0.732], ["O", 0.9764, 0.4444, 0.7632], ["Y", 0.5201, 0.2874, 0.9203], ["Al", 0.3882, 0.025, 0.8927], ["Y", 0.3655, 0.4893, 0.7112], ["O", 0.0061, 0.9557, 0.8002], ["O", 0.2469, 0.0846, 0.2804], ["Y", 0.5168, 0.3653, 0.4454], ["Y", 0.5999, 0.0423, 0.0906], ["O", 0.3883, 0.767, 0.6077], ["O", 0.7606, 0.7313, 0.4793], ["O", 0.9091, 0.961, 0.585], ["O", 0.7754, 0.0335, 0.2159], ["O", 0.5773, 0.1135, 0.6712], ["O", 0.351, 0.1825, 0.8963], ["O", 0.5274, 0.4132, 0.7613], ["O", 0.156, 0.198, 0.5099], ["Al", 0.4834, 0.7746, 0.7323], ["Al", 0.3217, 0.9079, 0.5704], ["O", 0.1842, 0.4108, 0.646], ["O", 0.0135, 0.7544, 0.4076], ["Y", 0.8531, 0.8996, 0.4076], ["O", 0.9523, 0.4255, 0.5159], ["Al", 0.2246, 0.2621, 0.6391], ["O", 0.8739, 0.1962, 0.4196], ["Al", 0.1375, 0.6912, 0.0366], ["Al", 0.9984, 0.2702, 0.481], ["Al", 0.8078, 0.5409, 0.1251], ["Al", 0.3703, 0.9769, 0.3045], ["O", 0.3287, 0.8388, 0.2302], ["O", 0.6684, 0.2244, 0.0562], ["O", 0.3184, 0.0484, 0.6411], ["O", 0.9569, 0.2199, 0.6415], ["Al", 0.0497, 0.4875, 0.6304], ["Y", 0.0312, 0.398, 0.1709], ["O", 0.1528, 0.9136, 0.0944], ["Al", 0.1974, 0.1682, 0.9108], ["Al", 0.3637, 0.4043, 0.2059], ["O", 0.2592, 0.686, 0.4223]]}, "structure_after_r2scan": {"lattice_angstrom": [[11.183, 0.059, 0.159], [0.059, 11.208, -0.094], [0.159, -0.094, 11.292]], "sites_fractional": [["Al", 0.6709, 0.7216, 0.0741], ["O", 0.3567, 0.5775, 0.2092], ["O", 0.8861, 0.8072, 0.2209], ["O", 0.6415, 0.2393, 0.2995], ["O", 0.2225, 0.3971, 0.1343], ["O", 0.5197, 0.6765, 0.3678], ["Al", 0.8663, 0.1444, 0.2783], ["Al", 0.607, 0.3248, 0.1743], ["O", 0.1081, 0.1451, 0.0626], ["Al", 0.213, 0.4336, 0.9837], ["O", 0.0876, 0.6334, 0.6204], ["O", 0.7016, 0.494, 0.4206], ["Al", 0.4423, 0.1407, 0.6037], ["Y", 0.7713, 0.1313, 0.5995], ["Y", 0.9387, 0.6059, 0.8779], ["O", 0.3776, 0.2834, 0.6343], ["O", 0.526, 0.6572, 0.0631], ["Y", 0.0879, 0.0358, 0.6461], ["O", 0.9232, 0.5557, 0.2325], ["O", 0.1422, 0.1913, 0.7586], ["Al", 0.9845, 0.6955, 0.2663], ["Al", 0.1197, 0.0426, 0.1877], ["O", 0.4616, 0.315, 0.1052], ["O", 0.435, 0.5279, 0.5383], ["Al", 0.9517, 0.1465, 0.0317], ["Al", 0.5162, 0.5992, 0.2208], ["O", 0.3345, 0.3269, 0.3422], ["O", 0.2926, 0.7302, 0.0104], ["O", 0.6997, 0.8718, 0.063], ["O", 0.4931, 0.1694, 0.4614], ["O", 0.7534, 0.9934, 0.7654], ["O", 0.7187, 0.368, 0.8641], ["O", 0.6261, 0.7782, 0.6904], ["O", 0.7078, 0.0252, 0.4456], ["Al", 0.5987, 0.1006, 0.364], ["Al", 0.2667, 0.6952, 0.2659], ["O", 0.0763, 0.2938, 0.3339], ["O", 0.6839, 0.6464, 0.2184], ["O", 0.3956, 0.9286, 0.4403], ["Al", 0.7943, 0.4442, 0.5296], ["Al", 0.1246, 0.7321, 0.5113], ["O", 0.3536, 0.4797, 0.9332], ["Al", 0.2175, 0.227, 0.3601], ["O", 0.5223, 0.4473, 0.2638], ["O", 0.434, 0.6567, 0.8141], ["O", 0.9909, 0.0379, 0.279], ["Al", 0.3032, 0.8714, 0.0807], ["Al", 0.5996, 0.0023, 0.7782], ["O", 0.9085, 0.2275, 0.9105], ["O", 0.9053, 0.4451, 0.0233], ["Al", 0.0726, 0.9258, 0.9412], ["Al", 0.4063, 0.6681, 0.4817], ["Al", 0.0054, 0.2909, 0.7961], ["Al", 0.7494, 0.7006, 0.6393], ["O", 0.8984, 0.2355, 0.1532], ["Al", 0.7903, 0.3316, 0.995], ["O", 0.7089, 0.3287, 0.5965], ["O", 0.1142, 0.5549, 0.9759], ["Al", 0.4078, 0.6262, 0.9617], ["Al", 0.877, 0.9025, 0.7348], ["Al", 0.6778, 0.6417, 0.3813], ["O", 0.752, 0.542, 0.6571], ["Al", 0.8376, 0.9183, 0.1278], ["O", 0.0408, 0.7704, 0.9489], ["O", 0.215, 0.0033, 0.8937], ["O", 0.128, 0.6847, 0.1934], ["O", 0.9352, 0.9901, 0.0261], ["O", 0.5094, 0.0297, 0.2571], ["O", 0.7061, 0.4279, 0.1133], ["O", 0.8633, 0.7468, 0.7352], ["O", 0.1682, 0.8728, 0.5649], ["O", 0.7916, 0.6467, 0.0089], ["O", 0.411, 0.968, 0.0392], ["O", 0.4594, 0.9192, 0.794], ["O", 0.5498, 0.0857, 0.9038], ["O", 0.1287, 0.322, 0.9217], ["Al", 0.6771, 0.4176, 0.7291], ["O", 0.9752, 0.4452, 0.7645], ["Y", 0.5201, 0.2882, 0.9177], ["Al", 0.3859, 0.0285, 0.897], ["Y", 0.3649, 0.4863, 0.7117], ["O", 0.0062, 0.9552, 0.8014], ["O", 0.2442, 0.0824, 0.2809], ["Y", 0.5191, 0.3645, 0.4427], ["Y", 0.5992, 0.0452, 0.0869], ["O", 0.3884, 0.7678, 0.6064], ["O", 0.7592, 0.7307, 0.4796], ["O", 0.9107, 0.9609, 0.5866], ["O", 0.7691, 0.0351, 0.2139], ["O", 0.5758, 0.1078, 0.6702], ["O", 0.3482, 0.186, 0.9], ["O", 0.5266, 0.4114, 0.7608], ["O", 0.1565, 0.1994, 0.5104], ["Al", 0.4797, 0.7755, 0.7312], ["Al", 0.3205, 0.9079, 0.5683], ["O", 0.184, 0.4104, 0.6473], ["O", 0.0135, 0.7509, 0.407], ["Y", 0.8585, 0.8983, 0.4096], ["O", 0.9535, 0.4256, 0.5184], ["Al", 0.225, 0.2605, 0.6398], ["O", 0.8716, 0.2011, 0.4247], ["Al", 0.14, 0.6939, 0.0352], ["Al", 0.9989, 0.2693, 0.4833], ["Al", 0.8103, 0.5395, 0.1237], ["Al", 0.3706, 0.9759, 0.3035], ["O", 0.3285, 0.8373, 0.23], ["O", 0.6731, 0.2247, 0.0482], ["O", 0.3154, 0.0508, 0.637], ["O", 0.9566, 0.2195, 0.6444], ["Al", 0.0491, 0.4874, 0.6311], ["Y", 0.0301, 0.3888, 0.171], ["O", 0.1517, 0.9148, 0.0958], ["Al", 0.1937, 0.1712, 0.9144], ["Al", 0.3647, 0.4028, 0.2064], ["O", 0.2585, 0.6836, 0.4212]]}, "run_times": ["r²SCAN and HSE06 on the channel's crystal in our DFT code (4 atoms): 11 s on 16 vCPUs (Intel Xeon).", "melt and quench of the insulator on the channel with PET-MAD, 10 runs (302 atoms): 783 to 1,766 s each on 16 vCPUs (AMD EPYC, Intel Xeon).", "r²SCAN relaxation of the stack in our DFT code, 10 runs (392 atoms): 323 to 1,390 s each on 16 vCPUs (AMD EPYC, Intel Xeon).", "melt, quench and vibrations of the glass with PET-MAD, on its energy's gradient, 6 runs (115 atoms): 5,129 to 5,191 s each on 4 vCPUs (AMD EPYC).", "r²SCAN relaxation of the glass in our DFT code, 6 runs (115 atoms): 86 to 581 s each on 16 vCPUs (AMD EPYC, Intel Xeon).", "levels of the glass in our DFT code, once with HSE06 and twice with dielectric-dependent PBE0, 6 runs (115 atoms): 126 to 533 s each on 16 vCPUs (AMD EPYC, Intel Xeon)."]}